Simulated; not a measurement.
{"formula": "AgZn4In", "space_group": "F-43m", "property": "Bader charges", "method": {"name": "r²SCAN, with Bader's analysis of the density", "program": "our DFT code", "known_error": "In our tests on over 100 crystals, our DFT code's and VASP's mean charges of an element differed by 0.01 e in the median, and by about 0.3 e at most, in perchlorates, where our DFT code's match a calculation with all the electrons."}, "notes": ["A Bader charge is not an oxidation state: in a salt it's usually smaller, and in an alloy it also counts how the atoms share the space.", "Our own script averages the atoms' charges, and gives any maximum of the density on a bond between two like atoms of a non-metal or metalloid to those atoms.", "Electrons between the atoms, as in an electride, count as an atom's unless the density has a maximum there."], "values": {"mean_charges_e": {"Ag": -0.15, "Zn": -0.02, "In": 0.24}, "mean_basin_volumes_Å3": {"Ag": 19.4, "Zn": 14.7, "In": 20.3}}, "structure": {"cell": {"a": 7.333}, "sites": [["Ag", "4a", 0, 0, 0], ["Zn", "16e", 0.6258, 0.6258, 0.6258], ["In", "4c", 0.25, 0.25, 0.25]], "relaxed_in": "r²SCAN", "starting_structure": "a calculated one from the Alexandria database"}, "ground_state": {"method": "r²SCAN", "program": "our DFT code", "energy_above_hull_meV_per_atom": 79, "magnetic_order": "none"}, "run_times": {"this_property": ["Our DFT code, r²SCAN single point with Bader charges (6 atoms, 1,024 k-points): 12 s on 4 vCPUs (AMD EPYC)."]}}